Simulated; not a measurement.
{"formula": "Zn2Sc2O5", "space_group": "R3m", "property": "surface energy and band edges", "of": {"face": "(0 0 0 1)", "terminations": ["O, with Zn at 0.60 Å, O at 2.55 Å and Sc at 3.53 Å beneath it as cut", "ScO, with O at 2.13 Å, Zn at 2.75 Å, O at 4.70 Å and Sc at 5.70 Å beneath it as cut"]}, "method": {"name": "r²SCAN on a slab", "program": "dft"}, "notes": ["The cut breaks 10.3 Sc–O (2.14 Å) bonds per nm², besides 10.3 Zn–O (2.72 Å) contacts, for the two new faces together.", "The slab's two sides differ, so its energy and stress are their means, and any pair of numbers is in the order of the terminations.", "The slab is bare and stoichiometric. A learned potential (PET-OMat) chose its cut.", "The remaining notes are on the crystal's structure and ground state.", "The gap in r²SCAN is typically 20 to 30% too narrow, by our tests."], "caution": "Some of these results are doubtful; see the notes after them.", "values": {"mean_surface_energy_J_per_m2": null, "ionisation_energy_eV": null, "electron_affinity_eV": null}, "structure": {"cell": {"a": 3.341, "c": 34.065}, "sites": [["Zn", "3a", 0, 0, 0], ["Zn", "3a", 0, 0, 0.1607], ["Sc", "3a", 0, 0, 0.4138], ["Sc", "3a", 0, 0, 0.5801], ["O", "3a", 0, 0, 0.0808], ["O", "3a", 0, 0, 0.2181], ["O", "3a", 0, 0, 0.3516], ["O", "3a", 0, 0, 0.4765], ["O", "3a", 0, 0, 0.9427]], "relaxed_in": "r²SCAN", "starting_structure": "a calculated one from the Alexandria database", "slab": {"atoms": 18, "thickness_A": 22.7, "surface_cell": {"a": 3.34, "b": 3.34, "gamma": 120.0}}}, "ground_state": {"method": "r²SCAN", "program": "dft", "energy_above_hull_meV_per_atom": 106, "magnetic_order": "none"}, "notes_on_the_results": {"notes": ["As cut, the slab has an electric field inside, from a polar cut or from charge that passes between its sides, and it wasn't relaxed. Another termination of this face needn't have one. Such a field tilts a slab's levels, and makes its energy depend on its thickness. So its figures are unreliable, and none is given as a value."], "on_the_method": {"known_error": "None applies, since it gives no value."}}, "run_times": {"this_property": ["The learned potential PET-OMat, first guess at the structure, which DFT may not use (9 atoms): 9 s on 4 vCPUs (Intel Xeon).", "The learned potential PET-OMat, screening and relaxations of candidate slabs, 5 runs (at most 128 atoms): from 24 s (1 face) to 7.7 min (13 faces) on 16 vCPUs (AMD EPYC), summing to 15 min.", "r²SCAN relaxation in a fixed cell (63 atoms, 6 k-points, cell with vacuum, 5 steps): 22 s on 16 vCPUs (AMD EPYC).", "r²SCAN single point (63 atoms, 8 k-points, cell with vacuum): 22 s on 16 vCPUs (AMD EPYC).", "r²SCAN single point, 3 runs (9 atoms): from 7 s (120 k-points) to 7 s (132 k-points) on 4 vCPUs, summing to 21 s.", "r²SCAN relaxation in a fixed cell (90 atoms, 6 k-points, cell with vacuum, 5 steps): 31 s on 16 vCPUs (AMD EPYC).", "r²SCAN single point, 13 runs: from 13 s (18 atoms, 289 k-points, cell with vacuum) to 6.7 min (108 atoms, 45 k-points, cell with vacuum) on 16 vCPUs, summing to 18 min.", "r²SCAN single point, 3 runs: from 11 s (9 atoms, 108 k-points) to 23 s (18 atoms, 36 k-points, cell with vacuum) on 4 vCPUs (AMD EPYC), summing to 52 s.", "r²SCAN single point with band energies (90 atoms, 8 k-points, bands at 22 k-points, cell with vacuum): 2.3 min on 16 vCPUs (AMD EPYC).", "r²SCAN single point with band energies, 2 runs (9 atoms, bands at 1 k-point): 5 s (64 k-points) and 7 s (100 k-points) on 4 vCPUs (AMD EPYC).", "HSE06 single point with band energies (9 atoms, 64 k-points, bands at 1 k-point): 13 s on 16 vCPUs (Intel Xeon).", "HSE06 single point (63 atoms, 6 k-points, cell with vacuum): 2.1 min on 16 vCPUs (AMD EPYC).", "Together these used 10 vCPU-hours.", "These runs were for 5 cuts of its faces together."]}}